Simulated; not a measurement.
{"formula": "YCo3B2", "space_group": "P6/mmm", "property": "relaxed structure and ground state", "method": {"name": "optB86b-vdW", "program": "VASP 6.6.1", "in_general": "The crystal is relaxed with density functional theory in VASP, a plane-wave PAW code, using optB86b-vdW, a nonlocal van der Waals functional, with spin. DFT starts from a learned potential's guess (PET-MAD or PET-OMat) where that lies near the starting structure, and from the starting structure too where the guess goes far. A few collinear magnetic orders are tried wherever a moment survives, and the relaxation keeps the starting symmetry unless such an order lowers it. All this is at 0 K, for perfectly ordered crystals, without zero-point energy, spin–orbit coupling or a Hubbard U. VASP gives the energies, forces and stresses, and our own optimiser moves the atoms and the cell, with the stress corrected for the finite cutoff."}, "values": {"volume_Å3_per_atom": 10.74, "density_g_per_cm3": 7.41, "formation_energy_eV_per_atom": -0.529, "band_gap_eV": 0.0, "magnetic_order": "none"}, "structure": {"cell": {"a": 4.966, "c": 3.017}, "sites": [["Y", "1a", 0, 0, 0], ["Co", "3g", 0.5, 0, 0.5], ["B", "2c", "1/3", "2/3", 0]], "relaxed_in": "optB86b-vdW", "starting_structure": "a measured one from the Crystallography Open Database", "before_relaxation": {"space_group": "P6/mmm", "cell": {"a": 5.051, "c": 3.035}, "sites": [["Y", "1a", 0, 0, 0], ["Co", "3g", 0.5, 0, 0.5], ["B", "2c", "1/3", "2/3", 0]]}}, "measured": ["Measured at an unlisted temperature: a = 5.051 Å and c = 3.035 Å (Ido et al., Journal of Applied Physics, 1994; COD 1510628). The relaxed volume is 3.9% smaller."], "notes_on_the_results": {"notes": ["Relaxed YCo₃B₂: space group P6/mmm, 6 atoms in the primitive cell, 10.74 Å³ per atom, 7.41 g/cm³", "Neighbours: Y has 6 B at 2.87 Å, 12 Co at 2.91 Å and 2 Y at 3.02 Å. Co has 4 B at 2.08 Å, 4 Co at 2.48 Å and 4 Y at 2.91 Å. B has 6 Co at 2.08 Å and 3 Y at 2.87 Å [BCo₆Y₃ tricapped trigonal prism].", "Formation energy: −0.529 eV per atom, from hcp Y (space group P6_3/mmc), ferromagnetic hcp Co (space group P6_3/mmc) and α-rhombohedral B (space group R-3m).", "Magnetism: no moments. No lower state came from starting with parallel or opposed spins.", "Band gap (optB86b-vdW): none, so it is a metal. The density of states at the Fermi level, averaged over about 0.1 eV, is 0.50 per eV per atom."]}, "run_times": {"this_calculation": ["VASP, optB86b-vdW single point, 14 runs: from 25 s (6 atoms, 576 k-points, light settings) to 4.3 min (12 atoms, 294 k-points, spin-polarised, light settings) on 16 vCPUs, summing to 19 min.", "The learned potential PET-OMat, finite-difference Hessian to precondition DFT's relaxation, 2 runs (6 atoms): 8 s each on 4 vCPUs (Intel Xeon).", "VASP, optB86b-vdW relaxation, 2 runs (6 atoms): 2.8 min (832 k-points, 3 steps) and 3.6 min (360 k-points, 5 steps) on 16 vCPUs (AMD EPYC).", "VASP, optB86b-vdW single point with band energies (6 atoms, 832 k-points, bands at 168 k-points): 65 s on 16 vCPUs (AMD EPYC).", "Together these used 7.2 vCPU-hours."]}}